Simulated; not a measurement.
{"formula": "Ba3In4Sn7", "space_group": "C2/m", "property": "orbital make-up of the electronic states", "method": {"name": "r²SCAN, with Löwdin's projections of the states", "program": "our DFT code", "known_error": "In our tests on 61 crystals, our DFT code and VASP agreed within 0.05 eV on a centre and 1 point on a share nine times in ten, but another choice of orbitals often changes a share by 10 to 60% of itself, and typically moves a centre by 0.1 eV, or by 0.3 for an early metal's d and 0.7 for a metal's p."}, "notes": ["Our DFT code projects the states on free atoms' orbitals, made orthogonal by Löwdin's method, and our own script averages over energy, so counts and shares are approximate.", "A shell's centre is the mean energy of the middle 80% of its filled states, over all its element's atoms, and its marks are the means around their 10% and 90% points. Its count includes its share of the bonds, so a formally empty shell has one too.", "Energies are from the Fermi level, and states are counted down to −17 eV. A shell may have gaps between its marks, so its centre is a mean and needn't be a level. Weight in a distant band can pull a mark far out, and the centre too.", "Densities of states are of both spins, and are converged to about 5%, except beside narrow peaks and in dips. Those at the Fermi level are averaged over about 0.1 eV, so beside a steep edge they take in its tail.", "The rest of the states lies in shells that aren't named, such as most elements' outer s, or in no orbital, as between the atoms. Most metals' empty p shells aren't projected on, so their neighbours' counts and shares take in part of that weight.", "The empty d shell of Ba is projected on for the shares, and not for the counts.", "The d shell of Ba is wide enough to take in part of the neighbours' states, so its weight at the Fermi level can be too high.", "These states are calculated without spin–orbit coupling, which would split Ba 5p, In 5p and Sn 5p.", "The remaining notes are on the crystal's structure and ground state.", "r²SCAN puts grey tin, the reference for Sn, about 0.1 eV per atom too far below white tin, the metal (against the real difference in Mehl et al., arXiv:2010.07168). So a metal's formation energy can be about 0.1 eV too high for each Sn atom, as our fit to measured intermetallics also finds, with a wide scatter. That changes its energy above the hull only where elemental Sn is a competing phase."], "values": {"filled_shells": {"Ba 5p": {"electrons_per_atom": 6.0, "centre_eV": -14.33, "lower_mark_eV": -14.4, "upper_mark_eV": -14.0}, "In 5s": {"electrons_per_atom": 1.3, "centre_eV": -5.54, "lower_mark_eV": -9.0, "upper_mark_eV": -1.6}, "In 5p": {"electrons_per_atom": 2.1, "centre_eV": -3.43, "lower_mark_eV": -8.8, "upper_mark_eV": -0.7}, "Sn 5s": {"electrons_per_atom": 1.6, "centre_eV": -7.01, "lower_mark_eV": -9.4, "upper_mark_eV": -2.3}, "Sn 5p": {"electrons_per_atom": 2.7, "centre_eV": -2.77, "lower_mark_eV": -7.0, "upper_mark_eV": -0.6}}, "states_at_the_fermi_level_per_eV_per_atom": 0.36, "mean_states_per_eV_per_atom_in_ranges_from_the_fermi_level": {"−1.5 to 0 eV": 0.42, "−0.3 to 0 eV": 0.4, "0 to 0.3 eV": 0.34, "0 to 1.5 eV": 0.57}, "shares_at_the_fermi_level_percent": {"Sn 5p": 44, "Ba 5d": 17, "In 5p": 16, "Sn 5s": 10, "In 5s": 9, "the rest": 5}, "states_at_the_fermi_level_per_eV_per_atom_of_its_element": {"Ba 5d": 0.29, "In 5s": 0.11, "In 5p": 0.2, "Sn 5s": 0.07, "Sn 5p": 0.32}}, "structure": {"cell": {"a": 19.12, "b": 5.074, "c": 10.997, "beta": 124.97}, "sites": [["Ba", "2a", 0, 0, 0], ["Ba", "4i", 0.3196, 0, 0.319], ["In", "4i", 0.1437, 0, 0.4184], ["In", "4i", 0.328, 0, 0.9644], ["Sn", "2c", 0, 0, 0.5], ["Sn", "4i", 0.1405, 0, 0.8696], ["Sn", "4i", 0.3304, 0, 0.7], ["Sn", "4i", 0.5003, 0, 0.2762]], "relaxed_in": "r²SCAN", "starting_structure": "a calculated one from the Alexandria database"}, "ground_state": {"method": "r²SCAN", "program": "our DFT code", "energy_above_hull_meV_per_atom": 73, "magnetic_order": "none"}, "notes_on_the_results": {"notes": ["Within 1.5 eV of the Fermi level the density of states, per eV and atom and averaged over about 0.1 eV, is highest (0.69) at the upper end of that range. Within 1.5 eV of the Fermi level it is lowest (0.32) at +0.15 eV."]}, "run_times": {"this_property": ["Our DFT code, r²SCAN single point with density of states, 2 runs (14 atoms, 8×8×8 k-mesh, 14×14×14 k-mesh for the density of states): 17 to 18 min each on 16 vCPUs (AMD EPYC).", "Of these, the runs added for the analysis of the shells (methods run: r²SCAN) used 4.8 vCPU-hours.", "Of these, the runs added for the analysis of the Fermi level (methods run: r²SCAN) used 4.6 vCPU-hours.", "A calculation may also rest on runs that weren't added for it."]}}